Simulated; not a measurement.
{"title": "On bare amorphous HfO₂, one Hf atom takes 4 CH₃COO", "sort": "removal by an acid", "process": "A model of a step in thermal atomic layer etching. Materials and reagents are varied systematically, so this pair needn't be a known or workable etch.", "surface": "bare amorphous HfO₂. The reacting atom is one of the top Hf atoms, chosen for its low coordination. It starts with 5 O as neighbours.", "notation": "Each energy is that of its equation's right side less the left, so it's negative where energy is released. What isn't in square brackets is a gas.", "series": [{"series": "On oxides, a metal atom takes 4 CH₃COO", "what_changes": "the surface", "here": "bare amorphous HfO₂"}, {"series": "On bare amorphous HfO₂, one Hf atom takes 4 of an anionic ligand", "what_changes": "the ligand", "here": "CH₃COO"}, {"series": "On bare amorphous HfO₂, one Hf atom takes one CH₃COO after another", "what_changes": "their number", "here": 4}, {"series": "On oxides, a metal atom takes as many CH₃COO as its valence", "what_changes": "the surface", "here": "bare amorphous HfO₂"}], "method": {"slab": "The slab was cut from a glass that the learned potential PET-MAD-S 1.6 quenched from the melt, and that r²SCAN+rVV10 relaxed to zero stress. Its lower part is held, and carries three split water molecules. That potential placed the water, and annealed the slab, and r²SCAN+rVV10 then chose among several forms. For this record DFT relaxed all but the 49 held atoms of the slab's 93 (Hf₂₈H₆O₅₉), in a periodic cell of 11.05 by 10.82 Å at 92° (1.19 nm²) that is 30 Å high.", "dft": "Plane-wave PAW DFT in our DFT code, with a cutoff of 570 eV (around which the plane waves fade out), the Γ point alone, Gaussian smearing of 0.02 eV and a dipole correction. Each gas is one molecule in a box, at the same cutoff. Structures were converged on r²SCAN+rVV10's own forces, to 0.03 eV/Å unless a doubt says otherwise, by our optimiser, in which a learned potential only chooses the next point. Each energy is then a single point with a search for lower electronic states, magnetic ones included. The values in HSE06-D3(BJ), rev-vdW-DF2, RPBE and ωB97M-V are such single points on r²SCAN+rVV10's structures, and not those methods' own minima or saddles. RPBE has no dispersion term, so can put a state that dispersion binds, as it does a large adsorbed molecule, far too high.", "search": "Each changed surface was searched with the potential PET-MAD-S 1.6, learned from r²SCAN without spin, with D3(BJ) added, in 576 to 624 relaxations from random starts, short hot dynamics, ligands placed anew, hops of anions and hops of protons. Only forms in which every ligand is whole and bonded to the reacting atom, and no other metal atom has moved by over 1.6 Å, were counted. Those counts include a deeper search, from new starts and with more moves of anions, for the surface with 3 CH₃COO on its Hf atom and 3 H on its O atoms, the surface with 4 CH₃COO on its Hf atom and 4 H on its O atoms and the surface without its Hf atom and with 4 H in its place. The vacancy was also searched without the limit on moves, which gained 0.1 eV at most. More starts were then made from these states' forms and their relatives' (with other ligands, or more or fewer, on this slab or a like one), and most were first relaxed and ranked with a second learned potential. Such a start led DFT to the given form of [the surface with 3 CH₃COO on its Hf atom and 3 H on its O atoms] and [the surface with 4 CH₃COO on its Hf atom and 4 H on its O atoms]. This record's counts and times leave out that ranking, and the starts that weren't kept. Molecules' shapes and spins were searched with the learned potential OrbMol-v2. DFT relaxed the lowest one or few of each, and its own lowest is given. A lower form may exist."}, "known_errors": ["This sort missed our check against whether acetylacetone etches oxide powders continuously, a little or not at all, which tests only an order. Over 9 cases, the energy of an atom's whole removal from one flat face in r²SCAN+rVV10 put 7 of 20 like pairs (35%) in the measured order, where the mark was 75% and chance gives 50%. So these energies alone don't tell which oxides an acid etches. No other acid was tested. Split afterwards, 4 of 6 pairs of one valence were right, but only 3 of the other 14. The likely reason is that these energies lack the entropy of the gas that is used up, and so favour a metal that takes more ligands.", "A search with twice the effort and another seed led DFT to a form of one of the changed surfaces over 0.1 eV lower in 11 of 46 repeated cases (by up to 1.33 eV). Those repeats were made without any deeper search. On halides, slabs with 1.5 to 2.1 times the atoms changed 12 cases' energies by 0.076 eV on average (2.1% of their mean size), and by at most 0.22. VASP, on the same structures and where it found the same total moments, changed 26 cases' energies by 0.035 eV on average (1.3% of their mean size), and by at most 0.18. A finer k-mesh changed 24 cases' energies by 0.007 eV on average (0.2% of their mean size), and by at most 0.08.", "With two or more ligands on the atom, one search alone can miss a far lower form. ", "Molecules and crystals passed our check of the changes between like cases, against measured or tabulated enthalpies, which include the vibrations that these energies lack. r²SCAN+rVV10's mean errors, with their shares of the enthalpies' mean size, were 0.17 eV (5%) for 19 sublimations of halides, 0.10 eV (9%) for 13 gaseous dimers and adducts, 0.31 eV (33%) for 9 gas reactions that each exchange two to four F for Cl (half of it from InF₃ alone) and 0.33 eV (35%) for 4 reactions that form gaseous acetylacetonates. In the first two groups its values mostly lie above the enthalpies. On r²SCAN+rVV10's structures the four shares were 4, 8, 50 and 52% in HSE06-D3(BJ); 11, 10, 39 and 46% in rev-vdW-DF2; 43, 42, 41 and 53% in RPBE; 4, 5, 35 and 24% in ωB97M-V.", "Energies are electronic ones, extrapolated to no smearing, with no zero-point, thermal or entropy terms and no spin–orbit coupling. They hold for this slab and coverage, and the slab's size wasn't varied for this case.", "These are differences between minima. No barrier was calculated, nor any decomposition of the ligands, and each gas is the one written molecule, though some would condense or form larger ones."], "doubts": ["This is one patch of 1.2 nm² of one glass, whose sites differ from each other and from other patches'."], "values": [{"quantity": "energy to take up the last ligand from its acid", "definition": "[the surface with 3 CH₃COO on its Hf atom and 3 H on its O atoms] + CH₃COOH → [the surface with 4 CH₃COO on its Hf atom and 4 H on its O atoms]", "eV": {"r²SCAN+rVV10": -1.02, "HSE06-D3(BJ)": -0.92, "ωB97M-V": -1.06}}, {"quantity": "energy for the atom to leave with its ligands", "definition": "[the surface with 4 CH₃COO on its Hf atom and 4 H on its O atoms] → [the surface without its Hf atom and with 4 H in its place] + Hf(CH₃COO)₄", "eV": {"r²SCAN+rVV10": 3.63, "HSE06-D3(BJ)": 3.66, "rev-vdW-DF2": 2.76, "ωB97M-V": 3.93}}, {"quantity": "energy of the whole removal from this site", "definition": "[the starting surface] + 4 CH₃COOH → [the surface without its Hf atom and with 4 H in its place] + Hf(CH₃COO)₄", "eV": {"r²SCAN+rVV10": -3.72, "HSE06-D3(BJ)": -3.25, "rev-vdW-DF2": -3.19, "RPBE": -2.43, "ωB97M-V": -3.58}, "agreement": "The 4 methods with dispersion agree on the sign, and span 0.53 eV, or 14% of r²SCAN+rVV10's value. RPBE, without dispersion, has the same sign as r²SCAN+rVV10."}], "notes": ["In the search for the surface with 3 CH₃COO on its Hf atom and 3 H on its O atoms, the learned potential met a form 0.44 eV below the given one, in which a ligand was no longer bonded to the reacting atom, and which DFT didn't calculate. That form was passed over, so the state may be metastable.", "With 3 CH₃COO, 1 of the surface's own O has changed site. That state's energy includes this, on which the methods can differ much.", "In the search for the surface with 4 CH₃COO on its Hf atom and 4 H on its O atoms, the learned potential met a form 0.56 eV below the given one, in which a ligand was no longer bonded to the reacting atom, and which DFT didn't calculate. That form was passed over, so the state may be metastable.", "With 4 CH₃COO, 1 of the surface's own O has changed site. That state's energy includes this, on which the methods can differ much.", "With 4 CH₃COO, a ligand is mainly bonded to a neighbouring Hf atom."], "states": {"about": "All of these are r²SCAN+rVV10's, unless a key names another method. An atom's number is its place in the cell, and a bonded neighbour is any atom within about 1.3 times the sum of the covalent radii. A slab's gap and edges are those of the whole thin slab at its k-points, surface states and underside included, so they aren't the material's own. Where a molecule has no bound empty level, its LUMO is a state of its box. The dipole is the whole cell's, and is positive where its positive end is on top. Numbers differ from state to state. Positions are those of the reacting atom, its ligands and their bonded neighbours, or of the atoms around a vacancy, with the vacuum along +z.", "each": [{"state": "the starting surface", "formula": "Hf₂₈H₆O₅₉", "bonded_neighbours_Å": {"Hf84": "O68 2.01, O83 2.01, O54 2.02, O81 2.06, O78 2.22"}, "bonds_that_tie_it_to_the_surface_Å": {"Hf84": [2.01, 2.01, 2.02, 2.06, 2.22]}, "bader_charges_e": {"Hf84": 2.67}, "gap_eV": {"r²SCAN+rVV10": 4.29, "HSE06-D3(BJ)": 5.35}, "band_edges_from_the_vacuum_eV": {"r²SCAN+rVV10": {"highest_filled": -7.09, "lowest_empty": -2.8}, "HSE06-D3(BJ)": {"highest_filled": -7.79, "lowest_empty": -2.43}}, "dipole_e_Å": -0.37, "positions_Å": "O54 0.50 6.81 13.90; O68 3.05 8.14 14.26; O78 0.85 4.96 15.83; O81 3.36 5.31 15.56; O83 0.99 8.44 15.93; Hf84 1.97 6.80 15.29"}, {"state": "the surface with 3 CH₃COO on its Hf atom and 3 H on its O atoms", "formula": "Hf₂₈C₆H₁₈O₆₅", "other_starts_relaxed_by_dft_lie_higher_by_eV": [0.28, 0.41], "bonded_neighbours_Å": {"Hf84": "O81 1.93, O68 2.07, O78 2.15, O111 2.18, O104 2.25, O54 2.30, O100 2.40", "H94": "O72 0.99", "H95": "O83 0.96", "H96": "O82 0.97"}, "bonds_that_tie_it_to_the_surface_Å": {"Hf84": [1.93, 2.07, 2.15, 2.3]}, "ligands'_bonds_to_metal_atoms_Å": ["CH₃COO: O97–Hf69 2.49, O100–Hf64 2.44, O100–Hf69 2.36, O100–Hf84 2.40", "CH₃COO: O104–Hf84 2.25, O107–Hf71 2.17", "CH₃COO: O111–Hf84 2.18, O114–Hf55 2.24"], "rise_from_its_starting_place_Å": 0.18, "bader_charges_e": {"Hf84": 2.73, "O97": -1.23, "O100": -1.32, "O104": -1.29, "O107": -1.31, "O111": -1.26, "O114": -1.3, "sum over the ligands": -2.26}, "gap_eV": {"r²SCAN+rVV10": 4.41, "HSE06-D3(BJ)": 5.53}, "dipole_e_Å": 0.46}, {"state": "the surface with 4 CH₃COO on its Hf atom and 4 H on its O atoms", "formula": "Hf₂₈C₈H₂₂O₆₇", "other_starts_relaxed_by_dft_lie_higher_by_eV": [0.07, 0.18, 0.22, 0.34, 0.36], "bonded_neighbours_Å": {"Hf84": "O78 2.01, O68 2.08, O81 2.12, O115 2.15, O108 2.17, O54 2.23, O101 2.42", "H94": "O83 0.98", "H95": "O82 0.97", "H96": "O81 0.97", "H97": "O72 0.99"}, "bonds_that_tie_it_to_the_surface_Å": {"Hf84": [2.01, 2.08, 2.12, 2.23]}, "ligands'_bonds_to_metal_atoms_Å": ["CH₃COO: O98–Hf69 2.41, O101–Hf64 2.29, O101–Hf69 2.41, O101–Hf84 2.42", "CH₃COO: O105–Hf71 2.25, O108–Hf84 2.17", "CH₃COO: O112–Hf62 2.27, O115–Hf84 2.15", "CH₃COO: O122–Hf55 2.14, O122–Hf84 2.77"], "rise_from_its_starting_place_Å": 0.32, "bader_charges_e": {"Hf84": 2.77, "O98": -1.24, "O101": -1.32, "O105": -1.3, "O108": -1.29, "O112": -1.27, "O115": -1.29, "O119": -1.25, "O122": -1.3, "sum over the ligands": -2.98}, "gap_eV": {"r²SCAN+rVV10": 4.37, "HSE06-D3(BJ)": 5.5}, "band_edges_from_the_vacuum_eV": {"r²SCAN+rVV10": {"highest_filled": -6.19, "lowest_empty": -1.83}, "HSE06-D3(BJ)": {"highest_filled": -6.92, "lowest_empty": -1.43}}, "dipole_e_Å": 0.2, "positions_Å": "O54 0.47 6.98 14.22; Hf55 5.08 4.25 15.92; Hf62 -0.58 5.18 14.79; Hf64 2.35 10.15 14.64; O68 2.91 8.15 14.22; Hf69 -0.90 8.54 14.78; Hf71 7.47 6.52 15.26; O72 4.68 2.71 17.40; O78 1.41 4.94 15.40; O81 3.89 5.71 14.88; O82 3.06 10.94 16.66; O83 2.00 2.64 17.11; Hf84 2.20 6.77 15.61; H94 1.83 3.34 17.78; H95 2.37 11.48 17.09; H96 4.36 6.22 14.21; H97 3.70 2.70 17.54; O98 -0.78 8.80 17.17; C99 0.43 9.01 17.23; C100 1.14 9.41 18.46; O101 1.11 8.88 16.08; H102 0.66 8.94 19.31; H103 1.04 10.50 18.57; H104 2.20 9.16 18.40; O105 5.70 7.73 15.94; C106 4.92 7.90 16.92; C107 5.52 8.28 18.24; O108 3.66 7.80 16.84; H109 6.23 7.49 18.53; H110 6.08 9.20 18.12; H111 4.76 8.39 19.01; O112 -0.55 4.90 17.05; C113 0.06 5.72 17.76; C114 -0.30 5.83 19.21; O115 0.93 6.56 17.33; H116 -0.69 4.88 19.57; H117 -1.09 6.58 19.28; H118 0.56 6.14 19.80; O119 2.39 4.55 19.01; C120 3.47 4.92 18.56; C121 4.63 5.18 19.49; O122 3.67 5.12 17.28; H123 4.48 6.15 19.97; H124 4.64 4.42 20.27; H125 5.58 5.20 18.95"}, {"state": "CH₃COOH", "formula": "C₂H₄O₂", "bonded_neighbours_Å": {"H1": "O2 0.97"}, "bader_charges_e": {"H1": 0.59, "O5": -1.23}}, {"state": "the surface without its Hf atom and with 4 H in its place", "formula": "Hf₂₇H₁₀O₅₉", "other_starts_relaxed_by_dft_lie_higher_by_eV": [0.0, 0.24, 0.24], "bonded_neighbours_Å": {"H93": "O68 0.96", "H94": "O81 0.96", "H95": "O82 0.96", "H96": "O83 0.96", "O68": "H93 0.96, Hf48 2.15, Hf64 2.19", "O54": "Hf62 2.09, Hf69 2.10, Hf33 2.12", "O81": "H94 0.96, Hf55 2.08, Hf79 2.29", "O83": "H96 0.96, Hf64 2.19, Hf69 2.22", "O78": "Hf62 1.96, Hf79 1.99"}, "gap_eV": {"r²SCAN+rVV10": 4.46, "HSE06-D3(BJ)": 5.53}, "dipole_e_Å": 0.08, "positions_Å": "O54 0.31 6.95 13.90; O68 3.13 8.26 14.29; O78 0.67 4.58 16.00; O81 3.22 4.90 15.92; O82 3.17 10.63 16.75; O83 0.94 8.94 15.94; H93 2.88 7.48 14.80; H94 2.76 5.45 16.56; H95 2.58 10.69 17.51; H96 1.19 8.45 16.72"}, {"state": "Hf(CH₃COO)₄", "formula": "HfC₈H₁₂O₈", "bonded_neighbours_Å": {"Hf1": "8 O at 2.19 to 2.20, C24 2.56, C3 2.56, C17 2.56, C10 2.56"}, "bader_charges_e": {"Hf1": 2.75, "O2": -1.23, "O5": -1.25, "O9": -1.23, "O12": -1.25, "O16": -1.25, "O19": -1.23, "O23": -1.25, "O26": -1.24}, "homo_lumo_gap_eV": {"r²SCAN+rVV10": 5.31, "HSE06-D3(BJ)": 6.68}, "positions_Å": "Hf1 10.14 10.74 9.04; O2 9.02 11.49 7.31; C3 8.98 12.65 7.80; C4 8.26 13.76 7.12; O5 9.54 12.84 8.94; H6 8.78 14.70 7.29; H7 7.26 13.84 7.55; H8 8.16 13.55 6.05; O9 9.60 10.96 11.16; C10 8.44 10.50 10.94; C11 7.44 10.32 12.03; O12 8.15 10.16 9.74; H13 7.29 9.26 12.19; H14 6.49 10.75 11.72; H15 7.79 10.78 12.95; O16 11.87 11.12 7.76; C17 12.54 11.58 8.75; C18 13.92 12.10 8.55; O19 11.99 11.59 9.88; H20 13.84 13.16 8.28; H21 14.42 11.58 7.74; H22 14.49 12.03 9.48; O23 11.01 8.85 9.74; C24 10.61 8.25 8.68; C25 10.93 6.81 8.46; O26 9.97 8.92 7.83; H27 11.80 6.76 7.80; H28 11.17 6.32 9.39; H29 10.10 6.33 7.95"}]}, "run_times": ["r²SCAN+rVV10 relaxation in our DFT code, with the learned potential PET-MAD choosing the steps, 20 runs (93 to 125 atoms): 36 to 325 s each on 16 vCPUs (AMD EPYC, AMD EPYC 9755, Intel Xeon).", "r²SCAN+rVV10 single point in our DFT code, with a search for lower electronic states, 20 runs (93 to 125 atoms): 81 to 833 s each on 16 vCPUs (AMD EPYC, AMD EPYC 9755, Intel Xeon).", "search for low forms with the learned potential PET-MAD and D3(BJ), 11 runs (96 to 125 atoms): 1,595 to 4,308 s each on 16 vCPUs (AMD EPYC, Intel Xeon).", "search for low forms with the learned potential PET-MAD and D3(BJ) (93 atoms): 1,671 s on 32 vCPUs (AMD EPYC).", "rev-vdW-DF2 single point in our DFT code, with a search for lower electronic states, 5 runs (93 to 125 atoms): 45 to 136 s each on 16 vCPUs (AMD EPYC, AMD EPYC 9755).", "RPBE single point in our DFT code, with a search for lower electronic states, 5 runs (93 to 125 atoms): 38 to 106 s each on 16 vCPUs (AMD EPYC, AMD EPYC 9755).", "HSE06-D3(BJ) single point in our DFT code, with a search for lower electronic states (93 atoms): 17 s on one H200.", "ωB97M-V single point in our DFT code, with a search for lower electronic states (93 atoms): 49 s on one H200.", "HSE06-D3(BJ) single point in our DFT code, with a search for lower electronic states, 4 runs (96 to 125 atoms): 21 to 23 s each on one H100.", "ωB97M-V single point in our DFT code, with a search for lower electronic states, 4 runs (96 to 125 atoms): 46 to 64 s each on one H100.", "search for a molecule's low forms with the learned potential OrbMol-v2, 2 runs (8 to 29 atoms): 14 to 193 s each on 8 vCPUs (AMD EPYC, Intel Xeon).", "r²SCAN+rVV10 relaxation of a molecule in our DFT code, with the learned potential OrbMol-v2 choosing the steps, 2 runs (8 to 29 atoms): 18 to 107 s each on 16 vCPUs (AMD EPYC).", "r²SCAN+rVV10 single point of a molecule in our DFT code, with a search for lower electronic states (8 atoms): 40 s on 8 vCPUs (AMD EPYC).", "rev-vdW-DF2 single point of a molecule in our DFT code, with a search for lower electronic states (8 atoms): 25 s on 8 vCPUs (AMD EPYC).", "RPBE single point of a molecule in our DFT code, with a search for lower electronic states (8 atoms): 12 s on 8 vCPUs (AMD EPYC).", "HSE06-D3(BJ) single point of a molecule in our DFT code, with a search for lower electronic states (8 atoms): 28 s on 8 vCPUs (AMD EPYC).", "ωB97M-V single point of a molecule in our DFT code, with a search for lower electronic states (8 atoms): 117 s on 8 vCPUs (AMD EPYC).", "r²SCAN+rVV10 single point of a molecule in our DFT code, with a search for lower electronic states (29 atoms): 76 s on 16 vCPUs (AMD EPYC).", "rev-vdW-DF2 single point of a molecule in our DFT code, with a search for lower electronic states (29 atoms): 65 s on 16 vCPUs (AMD EPYC).", "RPBE single point of a molecule in our DFT code, with a search for lower electronic states (29 atoms): 38 s on 16 vCPUs (AMD EPYC).", "HSE06-D3(BJ) single point of a molecule in our DFT code, with a search for lower electronic states (29 atoms): 16 s on one H200.", "ωB97M-V single point of a molecule in our DFT code, with a search for lower electronic states (29 atoms): 49 s on one H200."]}